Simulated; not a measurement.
{"formula": "Ti4As3", "space_group": "I-43d", "property": "relaxed structure and formation energy", "method": {"name": "r²SCAN", "program": "dft", "known_error": "On compounds other than oxides and halides in our tests, it missed measured formation enthalpies by 0.06 eV per atom and volumes by 1.6% on average. Its competing phases and elements may have used one too. Put on one zero, their energies agreed within 0.13 meV per atom in nine of ten, but about one magnetic run in fifty ended in another state."}, "notes": ["A learned potential took the relaxation's first steps, and DFT finished it. No distortion of lower symmetry was looked for, except any that an order of spins or orbitals brings, so the crystal may be unstable against one.", "The hull is built from a list of measured and predicted phases of these elements, in the same method. Most of those were relaxed by a learned potential and then loosely by DFT, which in a few left the potential's cell as it was.", "In our tests the cohesive energies of 22 transition metals missed by 0.4 eV per atom on average, and a compound carries its elements' errors in proportion.", "The states at the Fermi level are averaged over about 0.1 eV.", "The formation energy is relative to ω-Ti (lower in r²SCAN than its usual form) and black As (not its usual form).", "Our list of phases has no other structure of this formula, so none was compared."], "structure": {"cell": {"a": 7.662}, "sites": [["Ti", "16c", 0.0751, 0.0751, 0.0751], ["As", "12a", 0.375, 0, 0.25]], "relaxed_in": "r²SCAN", "before_relaxation": {"source": "a calculated one from the Materials Project", "space_group": "I-43d", "cell": {"a": 7.669}, "sites": [["Ti", "16c", 0.0748, 0.0748, 0.0748], ["As", "12a", 0.375, 0, 0.25]]}}, "values": {"formation_energy_eV_per_atom": -0.993, "energy_above_hull_meV_per_atom": 39, "cohesive_energy_eV_per_atom": 4.9, "band_gap_eV": 0.0, "states_at_fermi_level_per_eV_per_atom": 0.84, "unenhanced_sommerfeld_coefficient_mJ_per_K2_per_mol_of_atoms": 1.97, "density_g_per_cm3": 6.15, "volume_Å3_per_atom": 16.07, "magnetic_order": "none", "dimensions_of_bonding": 3, "is_polar": false, "nearest_neighbours_Å": {"Ti–As": 2.58}, "neighbours": {"Ti": "6 As (3 at 2.58 and 3 at 2.72 Å) and 5 Ti (3 at 2.92 and 2 at 3.32 Å) [TiAs₆ octahedron, angles 82 to 108°]", "As": "8 Ti (4 at 2.58 and 4 at 2.72 Å)"}, "lowest_mixture_of_other_formulas": [{"formula": "Ti3As2", "space_group": "Pnma", "share_of_atoms": 0.714, "formation_energy_eV_per_atom": -1.021, "structure_is_by_analogy": true}, {"formula": "TiAs", "space_group": "P6_3/mmc", "share_of_atoms": 0.286, "formation_energy_eV_per_atom": -1.06, "structure_is_from": "the Materials Project"}], "energy_above_that_mixture_meV_per_atom": 39}, "notes_on_the_results": {"notes": ["Through its 6 As, Ti shares faces with 5 Ti, edges with 6 Ti, and corners with 15 Ti (Ti–As–Ti 130 to 163°).", "The relaxed crystal is itself among the listed phases, one from the Materials Project, and the Materials Project or the COD lists a sample in its space group.", "No lower state came from starting with parallel or opposed spins. The first, coarse run had moments, which died in the relaxation."]}, "run_times": {"relaxation_and_ground_state": ["r²SCAN single point, 7 runs (14 atoms): from 9 s (6×6×6 k-mesh, light settings) to 19 s (6×6×6 k-mesh, spin-polarised, light settings) on 4 vCPUs (AMD EPYC), summing to 1.9 min.", "r²SCAN single point, 4 runs (spin-polarised, light settings): from 13 s to 29 s (both of those: 28 atoms, 108 k-points) on 16 vCPUs (AMD EPYC), summing to 72 s.", "r²SCAN relaxation, 2 runs (14 atoms, 6×6×6 k-mesh, spin-polarised, 4 steps): 12 to 20 s each on 16 vCPUs (AMD EPYC).", "r²SCAN single point with band energies (14 atoms, 6×6×6 k-mesh, bands at 50 k-points): 24 s on 4 vCPUs (AMD EPYC).", "Together these used 37 vCPU-minutes."]}}